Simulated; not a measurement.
{"property": "core-level binding energies and their shifts (XPS)", "surface": "bare W(110)", "species": "NbCl5 (niobium pentachloride), after a reaction on the surface. It is split into Cl2Nb (bonded to the surface's W) and 3 × Cl (bonded to the surface's W). Within the adsorbate 3 Nb–Cl bonds opened.", "structure_from": "r²SCAN+rVV10 in our DFT code relaxed it, after a search with a learned potential. That search was for the whole adsorbate and met this product on the way, so other products may lie lower, and the barrier to it wasn't calculated. In that functional it lies at -6.45 eV from the clean slab and the free adsorbate.", "series": ["Core levels of the products of the adsorption of the compounds MCl5 on bare W(110), changing the central atom M", "Core levels of the products of the adsorption of NbCl5 on the close-packed faces of bare metals, changing the metal", "Core levels of the products of the adsorption of NbCl5 on the metals, nitrides and oxides that meet in selective deposition, changing the surface"], "slab": "The slab was cut from the bulk crystal, with 4 atomic layers. The lowest 2 are held at the bulk's places. Here its cell has 64 W, Nb and 5 Cl in all, on 1.13 nm², which makes 0.88 of the added species per nm².", "definition": "A binding energy is the energy that takes one electron out of that atom's core shell, with the other electrons relaxed and the nuclei held, as in the main line of an X-ray photoelectron spectrum (XPS). It counts from the Fermi level. For a shift from a gas, the clean face's work function is added. A shift is this line less the other, so that a positive one is a higher binding energy. Its initial-state part is the change in the depth of the shell's Kohn–Sham level without a hole, and its final-state part is the rest, which is negative where the hole is better screened. Satellites, multiplets and vibrations are left out.", "method": "Plane-wave PAW DFT in VASP 6.6.1, in r²SCAN, RPBE and PBEsol, all on that one structure, with a cutoff of 450 eV, real-space projectors, Gaussian smearing of 0.15 eV, a Γ-centred 3×3 mesh, and the Coulomb kernel cut off across the vacuum. The PAW files are W_sv_GW, Nb_sv and Cl_GW. Each energy is the difference of two self-consistent total energies, with and without the hole (ΔSCF). The hole is spherical and has no spin, and the rest of the core is frozen. The runs have no spin. The electron goes to the Fermi level. Our own classical correction, for a charge and its mirror image with the calculated dipole, takes out the repulsion of the hole's periodic images. Charges are Bader's, from critic2, and count the hole's own. They're only a rough guide to a shift, since a hole makes its atom's basin swell, and the border between two atoms of one element moves easily. So a species' gain of Bader electrons overstates what the hole draws from the slab, most of all where its atom is bonded to the surface. A bond here is a distance within about 0.4 Å of the sum of two covalent radii.", "scale": "The calculation gives only differences, so each functional is made to match one measured line of each element, which no shift depends on: Nb 3d5/2 at 202.3 eV from the Fermi level in niobium (as given by the X-Ray Data Booklet); Cl 2p3/2 at 207.39 eV in HCl gas (as given by Beach, 1985); W 4f7/2 at 31.4 eV from the Fermi level in tungsten (as given by the X-Ray Data Booklet).", "known_errors": "Our lab check was on faces of metals, clean and with atoms or small molecules. r²SCAN missed 19 measured shifts of the substrate's own top atoms by 0.07 eV on average, or 20% of their mean size (RPBE by 0.06 eV and PBEsol by 0.06 eV), and by 0.1 at most, and had the right sign in 15 of the 15 of 0.2 eV or more. It missed 34 binding energies by 0.20 eV on average, or 0.05% (RPBE by 0.26 eV and PBEsol by 0.27 eV), and by 0.7 at most. In a change of those from one species or surface to another it missed by 0.29 eV, or 23% of the changes' mean size. That met our own marks. It had no case like this one, with such a species on this sort of substrate, so these values' errors may be larger. A transition metal's own line in a compound is less sure: r²SCAN missed 6 measured shifts of Ti, Cr, Fe and Co between gases by 0.45 eV on average, or 18% (HSE06 by 0.30 eV). The scale of Nb is set in a metallic crystal, and carries over to other materials less well. On such scales r²SCAN's binding energies of gases were off from measurements by -0.1 to +0.1 eV for Sn, -1.2 to -0.3 eV for Ti, -1.1 to -0.3 eV for Cr, +0.3 to +0.4 eV for Fe and +0.2 to +0.9 eV for Co (at most 0.3%), and no other element was tested. A distance between such a line and another element's has that error too, and shifts between like compounds should be surer. On the molecules by which we chose the PAW files, r²SCAN's shifts differed on average from those of all-electron PySCF, whose whole core relaxes, by 0.12 eV for Nb (5%; 2 molecules; 0.08 eV in the final-state part alone), 0.09 eV for Cl (3%; 7 molecules; 0.03 eV in the final-state part alone) and 0.07 eV for W (1%; 4 molecules; 0.03 eV in the final-state part alone). In tests on Al, Cu or Ru, a line moved by 0.02 eV on average and 0.07 at most with the holes twice as far apart, at the same coverage (6 holes, in PBEsol); by 0.01 eV on average and 0.02 at most with a finer k-mesh (6 holes, in PBEsol); by 0.04 eV on average and 0.14 at most with a cutoff of 600 eV and exact projectors (6 holes, in r²SCAN). At the top of a tall species the holes' distance moved one by 0.11 eV. No thicker slab of a metal was tested. No shift of a surface species from a free molecule was checked against measurements, and such a one also has the error of the face's vacuum level. The lines are for this coverage, and include the field of the species in the other cells. In three PBEsol tests outside metals, a quarter of the coverage moved a line by 0.14 to 0.37 eV, or 14 to 27% of the species' change to the vacuum level. A line also depends on its structure: bonds 0.02 Å shorter moved one molecule's Hf 4f by 0.22 eV.", "substrate": {"about": "Its own lines are of a hole in a supercell of 64 atoms of the bulk crystal, at the slab's calculated lattice. The scales' crystals have lattices of their own, so even a pure metal's line can differ a little from the one that sets its scale.", "binding_energy_eV": {"W 4f7/2": {"r²SCAN": 31.39, "RPBE": 31.39, "PBEsol": 31.39}}, "clean_face's_work_function_eV": {"r²SCAN": 4.92, "RPBE": 4.68, "PBEsol": 4.92}, "work_function_with_the_species_in_r²SCAN_eV": 4.28}, "lines": [{"line": "Nb 3d5/2", "atom": "Nb1", "which_is": "Nb in Cl2Nb, bonded to 2 Cl, and to 4 W of the surface", "atoms_like_it_with_itself": 1, "bond_lengths_ang": {"Cl": [2.39, 2.42], "surface W": [2.61, 2.62, 2.95, 2.99]}, "height_over_the_clean_face's_outermost_heavy_atom_ang": 2.1, "binding_energy_eV": {"r²SCAN": 203.36, "RPBE": 203.24, "PBEsol": 203.24}, "shifts": [{"from": "free NbCl5's Nb bonded to 5 Cl", "eV": {"r²SCAN": -6.43, "RPBE": -6.25, "PBEsol": -5.97}, "initial-state_part_in_r²SCAN_eV": -3.13, "final-state_part_in_r²SCAN_eV": -3.3}], "in_r²SCAN": {"bader_charge_without_and_with_the_hole_e": [1.02, 0.57], "species'_gain_of_bader_electrons_with_the_hole": 1.37, "correction_for_the_hole's_images_already_included_eV": 0.0}}, {"line": "Cl 2p3/2", "atom": "Cl2", "which_is": "Cl, bonded to 3 W of the surface", "atoms_like_it_with_itself": 3, "bond_lengths_ang": {"surface W": [2.47, 2.53, 2.7]}, "height_over_the_clean_face's_outermost_heavy_atom_ang": 1.9, "binding_energy_eV": {"r²SCAN": 199.46, "RPBE": 199.5, "PBEsol": 199.54}, "shifts": [{"from": "free NbCl5's Cl bonded to Nb (the mean of 5 such atoms, at 205.83 eV in r²SCAN, which lie from 205.43 to 206.10)", "eV": {"r²SCAN": -1.46, "RPBE": -1.54, "PBEsol": -1.38}, "initial-state_part_in_r²SCAN_eV": 1.14, "final-state_part_in_r²SCAN_eV": -2.6}], "in_r²SCAN": {"bader_charge_without_and_with_the_hole_e": [-0.65, -0.14], "species'_gain_of_bader_electrons_with_the_hole": 0.6, "correction_for_the_hole's_images_already_included_eV": 0.0}}, {"line": "Cl 2p3/2", "atom": "Cl3", "which_is": "Cl in Cl2Nb, bonded to Nb, and to W of the surface", "atoms_like_it_with_itself": 2, "bond_lengths_ang": {"Nb": [2.39], "surface W": [2.59]}, "height_over_the_clean_face's_outermost_heavy_atom_ang": 2.7, "binding_energy_eV": {"r²SCAN": 199.09, "RPBE": 199.11, "PBEsol": 199.15}, "shifts": [{"from": "free NbCl5's Cl bonded to Nb (the mean of 5 such atoms, at 205.83 eV in r²SCAN, which lie from 205.43 to 206.10)", "eV": {"r²SCAN": -1.83, "RPBE": -1.93, "PBEsol": -1.77}, "initial-state_part_in_r²SCAN_eV": 0.33, "final-state_part_in_r²SCAN_eV": -2.16}], "in_r²SCAN": {"bader_charge_without_and_with_the_hole_e": [-0.64, -0.07], "species'_gain_of_bader_electrons_with_the_hole": 0.74, "correction_for_the_hole's_images_already_included_eV": -0.01}}, {"line": "W 4f7/2", "atom": "W4", "which_is": "surface W bonded to 10 W, and to Nb and Cl of the species", "atoms_like_it_with_itself": 4, "bond_lengths_ang": {"W": "2.67 to 3.21", "species Nb": [2.62], "species Cl": [2.71]}, "height_over_the_clean_face's_outermost_heavy_atom_ang": 0.0, "binding_energy_eV": {"r²SCAN": 31.19, "RPBE": 31.2, "PBEsol": 31.21}, "shifts": [{"from": "the substrate's own line", "eV": {"r²SCAN": -0.2, "RPBE": -0.19, "PBEsol": -0.18}, "initial-state_part_in_r²SCAN_eV": -0.12, "final-state_part_in_r²SCAN_eV": -0.08}], "in_r²SCAN": {"bader_charge_without_and_with_the_hole_e": [0.03, -0.56], "range_of_the_like_atoms'_initial-state_shifts_from_this_one_eV": [0.0, 0.33], "correction_for_the_hole's_images_already_included_eV": 0.0}}, {"line": "W 4f7/2", "atom": "W5", "which_is": "surface W bonded to 10 W, and to Cl of the species", "atoms_like_it_with_itself": 7, "bond_lengths_ang": {"W": "2.62 to 3.16", "species Cl": [2.53]}, "height_over_the_clean_face's_outermost_heavy_atom_ang": 0.0, "binding_energy_eV": {"r²SCAN": 31.26, "RPBE": 31.26, "PBEsol": 31.28}, "shifts": [{"from": "the substrate's own line", "eV": {"r²SCAN": -0.13, "RPBE": -0.13, "PBEsol": -0.11}, "initial-state_part_in_r²SCAN_eV": 0.02, "final-state_part_in_r²SCAN_eV": -0.15}], "in_r²SCAN": {"bader_charge_without_and_with_the_hole_e": [0.14, -0.43], "range_of_the_like_atoms'_initial-state_shifts_from_this_one_eV": [-0.12, 0.03], "correction_for_the_hole's_images_already_included_eV": 0.0}}], "agreement_of_the_functionals": {"shifts_whose_sign_they_agree_on": 5, "shifts_whose_sign_they_disagree_on": 0, "their_mean_span": "0.16 eV, or 8% of the shifts' mean size"}, "clean_face's_top_atoms'_binding_energies_in_r²SCAN_eV": ["W bonded to 10 W, 0.0 Å deep: 31.16", "W bonded to 14 W, 2.2 Å deep: 31.40"], "structure": {"about": "In Å, with z along the outward normal. The atoms with lines are numbered, and the rest of the species and the slab's nearest atoms follow.", "cell_ang": [[10.951, 0.0, 0.0], [-3.65, 10.325, 0.0], [0.0, 0.0, 20.0]], "atoms": ["Nb1 0.00 0.00 0.00", "Cl2 -2.65 -2.22 -0.17", "Cl3 -1.96 1.22 0.61", "W4 0.85 1.37 -2.06", "W5 -2.78 -3.84 -2.11", "Cl 1.99 -1.26 0.54", "Cl -4.40 3.08 -0.21", "Cl 2.54 2.31 -0.16", "W -5.60 4.00 -2.13", "W -3.80 -1.19 -2.10", "W 3.65 1.30 -2.14", "W 2.64 3.94 -2.11", "W 1.75 -1.26 -2.01", "W -4.61 1.33 -2.09", "W -1.82 1.31 -1.98", "W -2.79 3.90 -2.07", "W -0.97 -1.28 -2.06", "W -1.92 -2.54 -4.30", "W -3.73 -5.11 -4.30", "W -0.07 0.05 -4.27", "W 1.77 2.65 -4.30", "W -0.02 -3.85 -2.14", "W -0.13 3.94 -2.12", "W -5.58 -3.84 -2.14", "W -0.98 -5.11 -4.27", "W -0.98 2.63 -4.26", "W -4.64 -2.53 -4.28", "W 2.66 0.06 -4.28"]}, "run_times": ["the ground state of a slab in VASP, in PBEsol and then RPBE and then r²SCAN (70 atoms): 2,157 s on 16 vCPUs (AMD EPYC).", "a core hole of a slab in VASP, in PBEsol and then RPBE and then r²SCAN, 5 runs (70 atoms): 3,984 to 7,445 s each on 16 vCPUs (AMD EPYC, Intel Xeon)."]}